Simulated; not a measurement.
{"formula": "CeTm3S6", "space_group": "P2_1/m", "property": "orbital make-up of the electronic states", "method": {"name": "r²SCAN, with Löwdin's projections of the states", "program": "our DFT code", "known_error": "In our tests on 61 crystals, our DFT code and VASP agreed within 0.05 eV on a centre and 1 point on a share nine times in ten, but another choice of orbitals often changes a share by 10 to 60% of itself, and typically moves a centre by 0.1 eV, or by 0.3 for an early metal's d and 0.7 for a metal's p."}, "notes": ["Our DFT code projects the states on free atoms' orbitals, made orthogonal by Löwdin's method, and our own script averages over energy, so counts and shares are approximate.", "A shell's centre is the mean energy of the middle 80% of its filled states, over all its element's atoms, and its marks are the means around their 10% and 90% points. Its count includes its share of the bonds, so a formally empty shell has one too.", "The shares of the highest filled and the lowest empty state are means over any states that are degenerate with them. Those within 0.3 eV can differ, since a flatter band nearby can outweigh that state.", "The rest of the states lies in shells that aren't named, such as most elements' outer s, or in no orbital, as between the atoms. Most metals' empty p shells aren't projected on, so their neighbours' counts and shares take in part of that weight.", "The d shells of Ce and Tm are wide enough to take in part of the neighbours' states, so their weight in the filled states can be too high.", "These states are calculated without spin–orbit coupling, which would split Ce 4f.", "The remaining notes are on the crystal's structure and ground state.", "Tm is calculated as trivalent, with its 4f electrons held in the core, so their moment and levels are left out. Its PAW file is pslibrary's, regenerated with an added f projector that was set by agreement with VASP.", "r²SCAN leaves the 4f electron of trivalent Ce at the Fermi level, which can make an insulator a metal. A partly filled 4f shell has several states in r²SCAN, and a calculation can end in one that is up to 0.1 eV per atom above the lowest. Tm's empty 4f level may really lie below the conduction band, and narrow the gap.", "Beside the open 4f shell of trivalent Ce, Eu or Yb, the gap in r²SCAN usually opens at the 4f levels, and was 4 to 8 times too narrow in our tests on five oxides.", "r²SCAN can choose the wrong magnetic order, or give one to a crystal that really has none."], "caution": "The crystal's structure or ground state is in some doubt; see the notes after the results.", "values": {"filled_shells": {"Ce 5d": {"electrons_per_atom": 1.7, "centre_eV": null, "lower_mark_eV": null, "upper_mark_eV": -2.0}, "Ce 4f": {"electrons_per_atom": 1.2, "centre_eV": -0.24, "lower_mark_eV": -2.4, "upper_mark_eV": 0.0}, "Tm 5d": {"electrons_per_atom": 1.8, "centre_eV": null, "lower_mark_eV": null, "upper_mark_eV": -2.1}, "S 3p": {"electrons_per_atom": 4.7, "centre_eV": -3.09, "lower_mark_eV": -4.6, "upper_mark_eV": -1.8}}, "shares_within_0.3_eV_of_the_valence_band_top_percent": {"Ce 4f": 97, "S 3p": 1, "Tm 5d": 1}, "shares_within_0.3_eV_of_the_conduction_band_bottom_percent": {"Ce 5d": 35, "Tm 5d": 34, "Ce 4f": 17, "S 3p": 9, "the rest": 5}, "shares_of_the_highest_filled_state_percent": {"Ce 4f": 97, "S 3p": 1}, "shares_of_the_lowest_empty_state_percent": {"Tm 5d": 38, "Ce 5d": 38, "S 3p": 10, "Ce 4f": 7, "the rest": 6}}, "structure": {"cell": {"a": 10.968, "b": 3.95, "c": 11.221, "beta": 108.91}, "sites": [["Ce", "2e", 0.0502, 0.25, 0.1955], ["Tm", "2e", 0.1612, 0.25, 0.5875], ["Tm", "2e", 0.4436, 0.25, 0.3335], ["Tm", "2e", 0.6787, 0.25, 0.001], ["S", "2e", 0.1208, 0.25, 0.9636], ["S", "2e", 0.3931, 0.25, 0.5572], ["S", "2e", 0.478, 0.25, 0.1116], ["S", "2e", 0.7307, 0.25, 0.7704], ["S", "2e", 0.8018, 0.25, 0.2511], ["S", "2e", 0.9181, 0.25, 0.5914]], "relaxed_in": "r²SCAN", "starting_structure": "a calculated one from the Materials Project"}, "ground_state": {"method": "r²SCAN", "program": "our DFT code", "energy_above_hull_meV_per_atom": 0, "magnetic_order_without_the_4f_moments_of_Tm": "antiferromagnetic", "kind_of_order_is_decided_in_this_method": false}, "notes_on_the_results": {"notes": ["Part of Ce 5d lies far down, among the s bands, which pull its lower mark down to −12.5 eV, and can pull its centre too, which comes out at −4.35 eV, so neither is given as a value.", "Part of Tm 5d lies far down, among the s bands, which pull its lower mark down to −12.7 eV, and can pull its centre too, which comes out at −4.61 eV, so neither is given as a value.", "Energies are from the valence-band top, and states are counted down to −12 eV, or −17 for Ce 5d, Tm 5d and S 3p. A shell may have gaps between its marks, so its centre is a mean and needn't be a level. Weight in a distant band can pull a mark far out, and the centre too.", "The remaining notes are on the crystal's structure and ground state.", "One compound that might be among its lowest competing phases, CeTmS₃ (from the Materials Project, space group Pnma, with 60 atoms in its primitive cell), went uncalculated, so the energy above the hull may be too low.", "The magnetic order is undecided, since the states that were compared may fill their orbitals differently."]}, "run_times": {"this_property": ["Our DFT code, r²SCAN single point with density of states, with its SCF unconverged (40 atoms, 36 k-points, 252-point k-mesh for the density of states, spin-polarised): 9.4 min on 16 vCPUs (AMD EPYC).", "Our DFT code, r²SCAN single point with density of states (40 atoms, 36 k-points, 252-point k-mesh for the density of states, spin-polarised): 14 min on 32 vCPUs (AMD EPYC).", "Together these used 9.7 vCPU-hours."]}}